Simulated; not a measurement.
{"formula": "Zr2TiPtN", "space_group": "P4/mmm", "property": "plasma frequency and Fermi velocity", "method": {"name": "r²SCAN", "program": "The DFT code and BoltzTraP2 26.3.1", "known_error": "In our tests on 28 metals, its plasma frequencies missed the measured ones by 13% in the median and were mostly too high, most of all in the magnets Fe and FeSn, at 1.7 and 2.6 times the measured."}, "notes": ["BoltzTraP2 interpolated the bands from 10901 irreducible k-points. The sums over the Fermi surface are at 300 K, without spin–orbit coupling. The plasma frequency is Drude's, unscreened. All electrons are taken to have one mean free path λ, which isn't calculated. Correlations that make electrons heavier are left out.", "These are the figures of the magnetic order that is given, and can change much with that order.", "The remaining notes are on the crystal's structure and ground state.", "r²SCAN can give a metal moments that are too large, or that the real one lacks, and can choose the wrong order."], "values": {"plasma_frequency_eV": 3.84, "rms_fermi_velocity_1e5_m_per_s": 3.88, "resistivity_times_mean_free_path_1e-16_ohm_m2": 14.5, "lowest_plasma_frequency_eV": 3.75, "highest_plasma_frequency_eV": 4.01, "resistivity_times_mean_free_path_along_best_axis_1e-16_ohm_m2": 13.4, "resistivity_times_mean_free_path_along_worst_axis_1e-16_ohm_m2": 15.1, "spin_polarisation_of_current_percent": -21}, "structure": {"cell": {"a": 4.447, "c": 4.046}, "sites": [["Zr", "2e", 0, 0.5, 0.5], ["Ti", "1a", 0, 0, 0], ["Pt", "1c", 0.5, 0.5, 0], ["N", "1b", 0, 0, 0.5]], "relaxed_in": "r²SCAN", "starting_structure": "a calculated one from the Alexandria database"}, "ground_state": {"method": "r²SCAN", "program": "dft", "energy_above_hull_meV_per_atom": 87, "magnetic_order": "ferromagnetic"}, "notes_on_the_results": {"notes": ["The plasma frequency is 3.75 eV in the ab plane and 4.01 along c, with a root mean square of 3.84.", "The resistivity times λ is 15.1 × 10⁻¹⁶ Ω m² in the ab plane and 13.4 along c, with a harmonic mean of 14.5.", "The mean plasma frequency is 2.41 eV for the majority spin and 2.98 eV for the minority spin, which add in squares. In these sums the two spins have 0.29 and 0.31 states per eV and atom, with root-mean-square velocities of 3.50 and 4.21 × 10⁵ m/s. With one relaxation time, the current's spin polarisation is 21%, in favour of the minority spin."]}, "run_times": {"this_property": ["r²SCAN single point with band energies (5 atoms, 1,024 k-points, bands at 100 k-points, spin-polarised): 17 s on 4 vCPUs (AMD EPYC).", "r²SCAN single point with band energies, 23 runs (5 atoms, 1,024 k-points, spin-polarised): from 9 s to 53 s (both of those: bands at 1,090 k-points) on 16 vCPUs, summing to 7.7 min.", "BoltzTraP2, band interpolation and Boltzmann transport, 4 runs (5 atoms, 11 bands): from 8 s (100 irreducible k-points) to 24 s (1,518 irreducible k-points) on 4 vCPUs (AMD EPYC), summing to 53 s.", "BoltzTraP2, band interpolation and Boltzmann transport, 2 runs (5 atoms, 11 bands): 79 s (3,960 irreducible k-points) and 11 min (10,901 irreducible k-points) on 32 vCPUs.", "Together these used 8.6 vCPU-hours."]}}